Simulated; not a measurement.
{"material": "AlN with Zn on 25% of the cation sites and Ti on 25% of the cation sites, stress-free", "series": ["AlN with 12 X on cation sites and 12 Ti on cation sites, in a cell of 48 formula units, stress-free: the element X changes", "AlN with n Zn on cation sites and n Ti on cation sites, in a cell of 48 formula units, stress-free: the number n changes", "AlN with 12 Zn on cation sites and 12 X on cation sites, in a cell of 48 formula units, stress-free: the element X changes"], "method": "Plane-wave PAW DFT in our DFT code, with static nuclei, in a neutral periodic cell of 48 formula units, Al24Zn12Ti12N48. Structures were searched with the learned potential PET-MAD, which also proposed the steps, and relaxed on r²SCAN+rVV10's forces at the k-point (¼, ¼, ¼). Values in r²SCAN, PBEsol and LDA are each relaxed again in that functional, on its own lattice, and HSE06's are single points on the r²SCAN+rVV10 structures. Energies, gaps and charges are taken on four k-points that include Γ, after a search for lower electronic states, which also tries spin in the main method, and in the others if the gap is narrow. A gap is between the last filled and the first empty level there, a defect's included. The smooth cutoff is centred at 570 eV, or 510 eV in HSE06. The cell's size and c/a are free, and it keeps its hexagonal or cubic shape. The cations are in one fixed quasi-random arrangement. Coordinations are Hoppe's effective ones, with their weighted bond lengths. The layered structure is the wurtzite's own cell, relaxed with each column's mean buckling held at zero, so it needn't be a minimum. Rock salt and zinc blende have a quasi-random arrangement of their own. Two cells' levels are lined up by the mean electrostatic potential at their N atoms. There is no vibrational, surface or interface energy.", "known_errors": ["The checks against measurements give mean differences, for r²SCAN+rVV10 unless another method is named. Our marks were set beforehand. A value's is in brackets, and changes between compositions or stresses have to be within 50% of their size, with 80% going the right way.", "The lattice constant a, against AlScN and GaScN films: 0.8% off on 13 values (mark 1%); the changes are 31% off; 9 of 9 go the right way. This met our marks.", "The ratio c/a, against AlScN, AlBN, GaScN and ZnMgO films: 0.9% off on 20 values (mark 1.5%); the changes are 33% off; 12 of 12 go the right way. This met our marks.", "The HSE06 gap, against AlScN, AlBN, AlYN and ZnMgO films: 12% off on 13 values (mark 10%); the changes are 39% off; 7 of 8 go the right way. This missed our marks.", "The dopant's share past which rock salt is lower than wurtzite, against where it first appears in films: 33% off on 4 values (mark 25%). This missed our marks. It's 49% against 35 to 40% in AlScN, 37% against 58% in ZnMgO, and 19% against 30% in AlCrN.", "Other dopants weren't checked, nor the effects of vacancies or strain.", "VASP's r²SCAN+rVV10 differs by 1% on 7 energies (of 339 meV per formula unit on average).", "In undoped crystals, on 33 energies (of 350 meV per formula unit on average), the differences from the RPA are 3% for r²SCAN+rVV10, 5% for r²SCAN, 9% for PBEsol, 6% for LDA and 4% for HSE06.", "A doped cell's stress-free phases are searched twice, the second time harder. So a lower form may remain.", "Another quasi-random arrangement of the dopants changed 36 energies between phases by 5% on average, and 27 meV per formula unit at most."], "energy_over_the_wurtzite_phase_meV_per_formula_unit": {"layered hexagonal (held flat)": {"r²SCAN+rVV10": 113.1, "r²SCAN": 125.3, "PBEsol": 86.6, "LDA": 78.3, "HSE06": 117.6, "methods_agree_on_the_sign": "yes"}, "rock salt": {"r²SCAN+rVV10": 211.5, "r²SCAN": 260.6, "PBEsol": 155.7, "LDA": 136.8, "HSE06": 232.6, "methods_agree_on_the_sign": "yes"}, "zinc blende": {"r²SCAN+rVV10": 39.8, "r²SCAN": 40.4, "PBEsol": 34.5, "LDA": 34.0, "HSE06": 47.0, "methods_agree_on_the_sign": "yes"}}, "lowest_of_these": {"r²SCAN+rVV10": "wurtzite", "r²SCAN": "wurtzite", "PBEsol": "wurtzite", "LDA": "wurtzite", "HSE06": "wurtzite"}, "changes": {"from": "AlN, stress-free", "the layered hexagonal (held flat) phase's energy over the wurtzite phase's, in meV per formula unit": {"r²SCAN+rVV10": -104.3, "r²SCAN": -102.1, "PBEsol": -98.1, "LDA": -102.9, "HSE06": -98.3, "methods_agree_on_the_sign": "yes"}, "the rock salt phase's energy over the wurtzite phase's, in meV per formula unit": {"r²SCAN+rVV10": -89.4, "r²SCAN": -81.6, "PBEsol": -53.0, "LDA": -57.2, "HSE06": -57.8, "methods_agree_on_the_sign": "yes"}, "the zinc blende phase's energy over the wurtzite phase's, in meV per formula unit": {"r²SCAN+rVV10": -8.1, "r²SCAN": -7.9, "PBEsol": -10.0, "LDA": -11.1, "HSE06": -5.3, "methods_agree_on_the_sign": "yes"}, "the wurtzite phase's gap, in eV": {"r²SCAN+rVV10": -3.51, "r²SCAN": -3.51, "PBEsol": -2.93, "LDA": -3.28, "HSE06": -3.37, "methods_agree_on_the_sign": "yes"}, "the wurtzite phase's last filled and first empty levels, in eV": {"HSE06": [1.55, -1.81]}}, "phases": {"wurtzite": {"search": "PET-MAD relaxed 51 starts, of which 51 kept this phase, and r²SCAN+rVV10 refined 2.", "r²SCAN+rVV10": {"a_A": 3.191, "c_A": 5.061, "c_over_a": 1.586, "mean_u": 0.3834, "least_and_most_buckling_of_a_column_A": [0.49, 0.68], "volume_per_cation_site_A3": 22.32, "by_element": {"Al": {"coordination": 3.9, "bond_A": 1.892, "bader_charge_e": 2.5}, "Zn": {"coordination": 3.9, "bond_A": 2.025, "bader_charge_e": 1.12}, "Ti": {"coordination": 3.9, "bond_A": 1.916, "bader_charge_e": 2.03}, "N": {"coordination": 3.8, "bond_A": 1.923, "bader_charge_e": -2.04}}}, "r²SCAN": {"a_A": 3.196, "c_A": 5.073}, "PBEsol": {"a_A": 3.193, "c_A": 5.059}, "LDA": {"a_A": 3.166, "c_A": 5.013}, "gap_eV": {"r²SCAN+rVV10": 1.38, "r²SCAN": 1.39, "PBEsol": 1.18, "LDA": 1.14, "HSE06": 2.26}}, "layered hexagonal (held flat)": {"r²SCAN+rVV10": {"a_A": 3.371, "c_A": 4.276, "c_over_a": 1.268, "mean_u": 0.5, "least_and_most_buckling_of_a_column_A": [0.0, 0.0], "volume_per_cation_site_A3": 21.04, "by_element": {"Al": {"coordination": 4.5, "bond_A": 1.951, "bader_charge_e": 2.52}, "Zn": {"coordination": 4.6, "bond_A": 2.077, "bader_charge_e": 1.16}, "Ti": {"coordination": 4.5, "bond_A": 1.974, "bader_charge_e": 2.05}, "N": {"coordination": 4.4, "bond_A": 1.981, "bader_charge_e": -2.06}}}, "r²SCAN": {"a_A": 3.376, "c_A": 4.286}, "PBEsol": {"a_A": 3.374, "c_A": 4.271}, "LDA": {"a_A": 3.347, "c_A": 4.229}, "gap_eV": {"r²SCAN+rVV10": 0.67, "r²SCAN": 0.71, "PBEsol": 0.44, "LDA": 0.35, "HSE06": 1.52}, "last_filled_and_first_empty_levels'_shifts_from_the_wurtzite_phase_eV": {"HSE06": [0.46, -0.28]}}, "rock salt": {"search": "PET-MAD relaxed 51 starts, of which 51 kept this phase, and r²SCAN+rVV10 refined 2.", "r²SCAN+rVV10": {"a_A": 4.165, "volume_per_cation_site_A3": 18.06, "by_element": {"Al": {"coordination": 5.8, "bond_A": 2.043, "bader_charge_e": 2.53}, "Ti": {"coordination": 5.7, "bond_A": 2.053, "bader_charge_e": 2.09}, "Zn": {"coordination": 5.9, "bond_A": 2.155, "bader_charge_e": 1.2}, "N": {"coordination": 5.7, "bond_A": 2.068, "bader_charge_e": -2.09}}}, "r²SCAN": {"a_A": 4.172}, "PBEsol": {"a_A": 4.165}, "LDA": {"a_A": 4.128}, "gap_eV": {"r²SCAN+rVV10": 1.12, "r²SCAN": 1.16, "PBEsol": 0.85, "LDA": 0.79, "HSE06": 1.99}, "last_filled_and_first_empty_levels'_shifts_from_the_wurtzite_phase_eV": {"HSE06": [-0.06, -0.33]}}, "zinc blende": {"search": "PET-MAD relaxed 51 starts, of which 51 kept this phase, and r²SCAN+rVV10 refined 2.", "r²SCAN+rVV10": {"a_A": 4.471, "volume_per_cation_site_A3": 22.34, "by_element": {"Al": {"coordination": 3.9, "bond_A": 1.892, "bader_charge_e": 2.49}, "Ti": {"coordination": 3.9, "bond_A": 1.919, "bader_charge_e": 2.02}, "Zn": {"coordination": 3.9, "bond_A": 2.022, "bader_charge_e": 1.09}, "N": {"coordination": 3.8, "bond_A": 1.924, "bader_charge_e": -2.02}}}, "r²SCAN": {"a_A": 4.479}, "PBEsol": {"a_A": 4.471}, "LDA": {"a_A": 4.433}, "gap_eV": {"r²SCAN+rVV10": 1.23, "r²SCAN": 1.25, "PBEsol": 1.01, "LDA": 0.96, "HSE06": 2.02}, "last_filled_and_first_empty_levels'_shifts_from_the_wurtzite_phase_eV": {"HSE06": [-0.02, -0.27]}}}, "r²SCAN+rVV10_structure_of_the_wurtzite_phase": {"cell_A": [[9.574, 0.0, 0.0], [0.0, 11.055, 0.0], [0.0, 0.0, 10.122]], "fractional_positions": {"Al": "0.9977 0.0046 0.0039; 0.1649 0.2468 0.0008; 0.9968 0.0046 0.5037; 0.1643 0.2468 0.5058; 0.0007 0.1704 0.7504; 0.1636 0.4119 0.7451; 0.9960 0.6654 0.2543; 0.9977 0.4978 0.5067; 0.9969 0.6618 0.7448; 0.3280 0.1656 0.2524; 0.5014 0.4127 0.2520; 0.4979 0.2471 0.5037; 0.4999 0.9237 0.2549; 0.5010 0.9220 0.7479; 0.8355 0.2472 0.9923; 0.6713 0.0010 0.5017; 0.8370 0.2468 0.5060; 0.6666 0.1692 0.7478; 0.8309 0.4150 0.7472; 0.6655 0.4972 0.9949; 0.8367 0.9191 0.2571; 0.6686 0.4946 0.5056; 0.8356 0.7517 0.5007; 0.6724 0.6627 0.7489", "Zn": "0.0088 0.1613 0.2546; 0.1672 0.4079 0.2531; 0.1646 0.9263 0.2501; 0.1688 0.9209 0.7520; 0.3346 0.0017 0.0052; 0.3280 0.0084 0.5052; 0.3346 0.1643 0.7468; 0.5018 0.4127 0.7488; 0.3295 0.4975 0.0006; 0.3332 0.6681 0.7446; 0.6699 0.0015 0.0004; 0.8317 0.7548 0.9987", "Ti": "0.0003 0.4982 0.9932; 0.1616 0.7555 0.9965; 0.1614 0.7547 0.5016; 0.4976 0.2500 0.9936; 0.5037 0.7538 0.9921; 0.3315 0.6663 0.2405; 0.3310 0.4939 0.4977; 0.5036 0.7541 0.5023; 0.6680 0.1635 0.2481; 0.8356 0.4134 0.2490; 0.6700 0.6672 0.2480; 0.8361 0.9183 0.7488", "N": "0.9861 0.9951 0.1858; 0.1739 0.2455 0.1831; 0.9980 0.1675 0.4531; 0.1597 0.4167 0.4533; 0.9896 0.0091 0.6901; 0.1562 0.2534 0.6899; 0.9991 0.1680 0.9397; 0.1573 0.4113 0.9352; 0.9907 0.5052 0.1869; 0.1584 0.7367 0.1906; 0.9928 0.6609 0.4415; 0.1506 0.9135 0.4505; 0.9959 0.4975 0.6937; 0.1528 0.7439 0.6846; 0.0018 0.6610 0.9325; 0.1555 0.9158 0.9522; 0.3448 0.0039 0.2045; 0.5009 0.2500 0.1946; 0.3315 0.1816 0.4377; 0.5089 0.4137 0.4396; 0.3418 0.9920 0.6952; 0.5122 0.2456 0.6836; 0.3320 0.1761 0.9481; 0.5049 0.4164 0.9519; 0.3448 0.5039 0.2082; 0.5054 0.7563 0.1925; 0.3352 0.6689 0.4372; 0.5167 0.9112 0.4406; 0.3236 0.4952 0.6805; 0.5167 0.7541 0.6880; 0.3324 0.6762 0.9504; 0.5058 0.9095 0.9331; 0.6690 0.9970 0.2045; 0.8256 0.2551 0.1825; 0.6704 0.1663 0.4399; 0.8341 0.4138 0.4418; 0.6675 0.0037 0.6889; 0.8324 0.2520 0.6931; 0.6704 0.1738 0.9365; 0.8301 0.4148 0.9396; 0.6669 0.4986 0.1899; 0.8331 0.7506 0.2053; 0.6716 0.6620 0.4402; 0.8339 0.9158 0.4469; 0.6782 0.5049 0.6874; 0.8346 0.7454 0.6881; 0.6636 0.6581 0.9374; 0.8429 0.9221 0.9322"}}, "run_times": ["one phase's search with PET-MAD, and its r²SCAN+rVV10 relaxations in our DFT code, 6 runs (96 atoms): 88 to 172 s each on 8 vCPUs (AMD EPYC).", "one route's r²SCAN+rVV10 relaxations and elastic bands in our DFT code, with starts and steps from PET-MAD (96 atoms): 542 s on 8 vCPUs (AMD EPYC).", "r²SCAN+rVV10 single points in our DFT code, with a search for lower electronic states and Bader charges (96 atoms): 428 s on 16 vCPUs (AMD EPYC).", "the phases, bands and saddle relaxed again in r²SCAN, in our DFT code, with steps from PET-MAD (96 atoms): 482 s on 8 vCPUs (AMD EPYC).", "r²SCAN single points in our DFT code, with a search for lower electronic states (96 atoms): 161 s on 16 vCPUs (AMD EPYC).", "the phases, bands and saddle relaxed again in PBEsol, in our DFT code, with steps from PET-MAD (96 atoms): 311 s on 8 vCPUs (AMD EPYC).", "PBEsol single points in our DFT code, with a search for lower electronic states (96 atoms): 133 s on 16 vCPUs (AMD EPYC).", "the phases, bands and saddle relaxed again in LDA, in our DFT code, with steps from PET-MAD (96 atoms): 349 s on 8 vCPUs (AMD EPYC).", "LDA single points in our DFT code, with a search for lower electronic states (96 atoms): 372 s on 16 vCPUs (Intel Xeon).", "HSE06 single points in our DFT code, with a search for lower electronic states (96 atoms): 2,578 s on 16 vCPUs (AMD EPYC)."]}